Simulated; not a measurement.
{"formula": "C8H10Cl3PTi", "space_group": "P-1", "property": "orbital make-up of the electronic states", "method": {"name": "r²SCAN+rVV10, with Löwdin's projections of the states", "program": "our DFT code", "known_error": "In our tests on 61 crystals, our DFT code and VASP agreed within 0.05 eV on a centre and 1 point on a share nine times in ten, but another choice of orbitals often changes a share by 10 to 60% of itself, and typically moves a centre by 0.1 eV, or by 0.3 for an early metal's d and 0.7 for a metal's p."}, "notes": ["Our DFT code projects the states on free atoms' orbitals, made orthogonal by Löwdin's method, and our own script averages over energy, so counts and shares are approximate.", "A shell's centre is the mean energy of the middle 80% of its filled states, over all its element's atoms, and its marks are the means around their 10% and 90% points. Its count includes its share of the bonds, so a formally empty shell has one too.", "Energies are from the valence-band top, and states are counted down to −12 eV, or −17 for Ti 3d, C 2p, P 3p and Cl 3p. A shell may have gaps between its marks, so its centre is a mean and needn't be a level. Weight in a distant band can pull a mark far out, and the centre too.", "The shares of the highest filled and the lowest empty state are means over any states that are degenerate with them. Those within 0.3 eV can differ, since a flatter band nearby can outweigh that state.", "The rest of the states lies in shells that aren't named, such as most elements' outer s, or in no orbital, as between the atoms. Most metals' empty p shells aren't projected on, so their neighbours' counts and shares take in part of that weight.", "The remaining notes are on the crystal's structure and ground state.", "In a crystal of molecules, the gap in r²SCAN+rVV10 was typically 35 to 45% narrower than by G₀W₀ in our tests."], "values": {"filled_shells": {"Ti 3d": {"electrons_per_atom": 2.5, "centre_eV": null, "lower_mark_eV": null, "upper_mark_eV": -0.4}, "C 2p": {"electrons_per_atom": 3.2, "centre_eV": null, "lower_mark_eV": null, "upper_mark_eV": -1.3}, "P 3p": {"electrons_per_atom": 3.0, "centre_eV": null, "lower_mark_eV": null, "upper_mark_eV": -0.2}, "H 1s": {"electrons_per_atom": 0.7, "centre_eV": -4.74, "lower_mark_eV": -9.5, "upper_mark_eV": -1.7}, "Cl 3p": {"electrons_per_atom": 5.4, "centre_eV": -2.47, "lower_mark_eV": -3.4, "upper_mark_eV": -1.3}}, "shares_within_0.3_eV_of_the_valence_band_top_percent": {"P 3p": 32, "C 2p": 30, "Cl 3p": 21, "Ti 3d": 11, "H 1s": 3, "the rest": 3}, "shares_within_0.3_eV_of_the_conduction_band_bottom_percent": {"Ti 3d": 72, "Cl 3p": 16, "C 2p": 5, "P 3p": 4, "H 1s": 1, "the rest": 3}, "shares_of_the_highest_filled_state_percent": {"C 2p": 30, "P 3p": 30, "Cl 3p": 22, "Ti 3d": 12, "H 1s": 3, "the rest": 3}, "shares_of_the_lowest_empty_state_percent": {"Ti 3d": 69, "Cl 3p": 15, "P 3p": 6, "C 2p": 6, "H 1s": 1, "the rest": 3}}, "structure": {"cell": {"a": 6.643, "b": 6.902, "c": 12.78, "alpha": 102.96, "beta": 93.1, "gamma": 108.57}, "sites": [["Ti", "2i", 0.2301, 0.0661, 0.2031], ["C", "2i", 0.0095, 0.7307, 0.2371], ["C", "2i", 0.03, 0.2737, 0.874], ["C", "2i", 0.0777, 0.3363, 0.5836], ["C", "2i", 0.1561, 0.2904, 0.6869], ["C", "2i", 0.1514, 0.8091, 0.4606], ["C", "2i", 0.1512, 0.7417, 0.0731], ["C", "2i", 0.2236, 0.7521, 0.2681], ["C", "2i", 0.3041, 0.761, 0.3816], ["P", "2i", 0.3777, 0.7589, 0.1587], ["H", "2i", 0.0825, 0.5005, 0.6018], ["H", "2i", 0.184, 0.2837, 0.9121], ["H", "2i", 0.1614, 0.9741, 0.4719], ["H", "2i", 0.1863, 0.3206, 0.5236], ["H", "2i", 0.1541, 0.7497, -0.0105], ["H", "2i", 0.1962, 0.1453, 0.6672], ["H", "2i", 0.2006, 0.7906, 0.5396], ["H", "2i", 0.3035, 0.4167, 0.7293], ["H", "2i", 0.3167, 0.6063, 0.3817], ["H", "2i", 0.4663, 0.8757, 0.4066], ["Cl", "2i", 0.0527, 0.8223, 0.7854], ["Cl", "2i", 0.4059, 0.2304, 0.0861], ["Cl", "2i", 0.4362, 0.2493, 0.3607]], "relaxed_in": "r²SCAN+rVV10", "starting_structure": "a measured one from the Crystallography Open Database"}, "ground_state": {"method": "r²SCAN+rVV10", "program": "our DFT code", "energy_above_hull_meV_per_atom": 96, "magnetic_order": "none"}, "notes_on_the_results": {"notes": ["Part of Ti 3d lies far down, among the s bands, which pull its lower mark down to −8.0 eV, and can pull its centre too, which comes out at −2.57 eV, so neither is given as a value.", "Part of C 2p lies far down, among the s bands, which pull its lower mark down to −10.2 eV, and can pull its centre too, which comes out at −4.56 eV, so neither is given as a value.", "Part of P 3p lies far down, among the s bands, which pull its lower mark down to −7.3 eV, and can pull its centre too, which comes out at −1.96 eV, so neither is given as a value."]}, "run_times": {"this_property": ["Our DFT code, r²SCAN+rVV10 single point with density of states (46 atoms, 48 k-points, 405-point k-mesh for the density of states): 99 s on 16 vCPUs (AMD EPYC)."]}}